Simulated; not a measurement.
{"formula": "RhPt", "space_group": "R-3m", "property": "orbital make-up of the electronic states", "method": {"name": "r²SCAN, with Löwdin's projections of the states", "program": "our DFT code", "known_error": "In our tests on 61 crystals, our DFT code and VASP agreed within 0.05 eV on a centre and 1 point on a share nine times in ten, but another choice of orbitals often changes a share by 10 to 60% of itself, and typically moves a centre by 0.1 eV, or by 0.3 for an early metal's d and 0.7 for a metal's p."}, "notes": ["Our DFT code projects the states on free atoms' orbitals, made orthogonal by Löwdin's method, and our own script averages over energy, so counts and shares are approximate.", "A shell's centre is the mean energy of the middle 80% of its filled states, over all its element's atoms, and its marks are the means around their 10% and 90% points. Its count includes its share of the bonds, so a formally empty shell has one too.", "Energies are from the Fermi level, and states are counted down to −12 eV. A shell may have gaps between its marks, so its centre is a mean and needn't be a level. Weight in a distant band can pull a mark far out, and the centre too.", "Densities of states are of both spins, and are converged to about 5%, except beside narrow peaks and in dips. Those at the Fermi level are averaged over about 0.1 eV, so beside a steep edge they take in its tail.", "The rest of the states lies in shells that aren't named, such as most elements' outer s, or in no orbital, as between the atoms. Most metals' empty p shells aren't projected on, so their neighbours' counts and shares take in part of that weight.", "These states are calculated without spin–orbit coupling, which would split Pt 5d."], "structure": {"cell": {"a": 2.743, "c": 13.37}, "sites": [["Rh", "3a", 0, 0, 0], ["Pt", "3b", 0, 0, 0.5]], "relaxed_in": "r²SCAN", "starting_structure": "a calculated one from the Materials Project"}, "values": {"filled_shells": {"Rh 4d": {"electrons_per_atom": 8.2, "centre_eV": -2.81, "lower_mark_eV": -5.6, "upper_mark_eV": -0.5}, "Pt 5d": {"electrons_per_atom": 8.9, "centre_eV": -3.87, "lower_mark_eV": -6.3, "upper_mark_eV": -0.9}}, "states_at_the_fermi_level_per_eV_per_atom": 1.64, "mean_states_per_eV_per_atom_in_ranges_from_the_fermi_level": {"−1.5 to 0 eV": 1.28, "−0.3 to 0 eV": 1.46, "0 to 0.3 eV": 1.79, "0 to 1.5 eV": 0.83}, "shares_at_the_fermi_level_percent": {"Rh 4d": 53, "Pt 5d": 43, "the rest": 3}, "states_at_the_fermi_level_per_eV_per_atom_of_its_element": {"Rh 4d": 1.75, "Pt 5d": 1.42}}, "ground_state": {"method": "r²SCAN", "program": "our DFT code", "energy_above_hull_meV_per_atom": 26, "magnetic_order": "none"}, "notes_on_the_results": {"notes": ["Within 1.5 eV of the Fermi level the density of states, per eV and atom and averaged over about 0.1 eV, is highest (1.83) at +0.15 eV. Within 1.5 eV of the Fermi level it is lowest (0.24) at +1.40 eV.", "The remaining notes are on the crystal's structure and ground state.", "The crystal lies 26 meV per atom above another structure of this formula, one from Alexandria in space group I4_1/amd."]}, "run_times": {"this_property": ["Our DFT code, r²SCAN single point with density of states (2 atoms, 15×15×15 k-mesh, 28×28×28 k-mesh for the density of states): 26 s on 4 vCPUs (Intel Xeon)."]}}